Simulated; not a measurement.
{"formula": "RbMgAuS2", "space_group": "Cmme", "property": "refractive index and optical absorption", "method": {"name": "r²SCAN+rVV10 by independent particles, moved to HSE06's gap, without excitons, local fields, phonons or spin–orbit coupling", "program": "dft", "known_error": "In our tests on 54 crystals with direct gaps over 1.2 eV, it missed the refractive index measured below the gap by 3% on average, while Abbe numbers were about a quarter too high, and absorption near the edge was often only half the measured."}, "notes": ["If p, d or f levels of Au form a band edge, spin–orbit coupling mixes them, which can brighten a weak or forbidden transition, though not one that parity forbids, and can shrink the spread between polarisations.", "The onsets share the error of HSE06's gap. In our tests on 150 semiconductors to which it gave 1 to 4 eV, HSE06 missed the measured gap by 0.3 eV on average, and was up to about 1 eV too narrow in ionic ones.", "Coordinates of k are in the reciprocal axes of the conventional cell.", "The remaining notes are on the crystal's structure and ground state.", "The gap in r²SCAN+rVV10 is typically 20 to 30% too narrow, by our tests.", "With spin–orbit coupling a gap in r²SCAN+rVV10 is usually too narrow, so it needn't be nearer the real one than the gap without."], "caution": "Some of these results are doubtful; see the notes after them.", "structure": {"cell": {"a": 6.29, "b": 13.728, "c": 5.797}, "sites": [["Rb", "4g", 0, 0.25, 0.2798], ["Mg", "4a", 0.25, 0, 0], ["Au", "4d", 0, 0, 0.5], ["S", "8m", 0, 0.1116, 0.8014]], "relaxed_in": "r²SCAN+rVV10", "starting_structure": "a calculated one, made by putting other elements into a structure from the Materials Project or the Crystallography Open Database and relaxing it with the learned potential PET-OMat"}, "values": {"refractive_index_at_long_wavelengths": 2.19, "electronic_permittivity": 4.8, "refractive_index_at_589_nm": 2.3, "refractive_index_at_589_nm_by_polarisation": {"along a": 2.33, "along b": 2.23, "along c": 2.34}, "birefringence_at_long_wavelengths": 0.09, "birefringence_at_589_nm": 0.107, "abbe_number": 14, "onset_of_direct_absorption_at_1_per_μm_eV": 3.16, "onset_above_band_gap_eV": 0.21, "onset_of_direct_absorption_at_10_per_μm_eV": 3.87, "direct_absorption_at_589_nm_per_μm": 0, "efficiency_of_an_ideal_solar_cell_0.5_μm_thick_by_direct_absorption_percent": 3.2}, "ground_state": {"method": "r²SCAN+rVV10", "program": "dft", "energy_above_hull_meV_per_atom": 15, "magnetic_order": "none"}, "notes_on_the_results": {"notes": ["Every transition is moved up by 0.51 eV, which makes the least direct gap 2.96 eV, as in HSE06. That is also its band gap, to within 0.02 eV.", "The transition across r²SCAN+rVV10's least direct gap, at the zone-boundary point k = (0, 1, 0), is weak: its Kane energy 2|p|²/m is 0.92 eV, as a mean over polarisations (0.00 along a, 0.00 along b and 2.8 along c). The first transition at that point whose mean Kane energy is 1 eV or more lies 0.49 eV higher.", "Some polarisation reaches 1 per μm at 3.01 eV, and at 3.38 eV all of them do, a spread of 0.38 eV. By axis, it is first reached at 3.38 eV along a, 3.22 eV along b and 3.01 eV along c.", "Up to 10 eV, the mean ε₂, smoothed by 0.1 eV, has peaks of 5.5 at 4.6 eV and 7.8 at 6.5 eV.", "Sunlight (AM1.5G) offers 2.1 mA/cm² above the band gap of 2.95 eV, of which a film 500 nm thick on a mirror, with no reflection at its front, absorbs 1.3. With only the radiative loss of a perfect absorber with that gap, a film's efficiency would be 3.2%.", "Spin–orbit coupling, which is left out, narrows the least direct gap by 0.18 eV, and may move the onsets by as much."]}, "run_times": {"this_property": ["HSE06 single point with band energies (10 atoms, 36 k-points, bands at 4 k-points): 12 s on 16 vCPUs (Intel Xeon).", "r²SCAN+rVV10 single point with independent-particle optics (10 atoms, 80 k-points, 40-point k-mesh for the optics, 96 bands, k·p interpolation between the k-points): 82 s on 4 vCPUs (Intel Xeon).", "r²SCAN+rVV10 single point with independent-particle optics (10 atoms, 80 k-points, 1 k-point for the optics, 18 empty bands): 34 s on 4 vCPUs (Intel Xeon).", "Together these used 11 vCPU-minutes."]}}